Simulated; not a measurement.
{"series": "On CuI(110), one Cu atom takes 1 of an anionic ligand in exchange for the surface's halide", "what_changes": "the ligand", "about": "These values are gathered from the members' own records, and the series may have further members that aren't given here. A pair of members is compared in the methods that have both. The methods disagree on it if two put it in opposite orders, each by more than any stated margin, and it's otherwise too close to tell if one is within that margin. Signs are counted likewise. A percentage is null where the mean size is within the margin. Agreement between methods doesn't show that they're right.", "quantities": [{"quantity": "the energy to take up the last ligand from its acid, in eV", "methods_and_checks": ["A model of a step in thermal atomic layer etching. Materials and reagents are varied systematically, so this pair needn't be a known or workable etch. Each value is the energy of its equation's right side less the left, so a large positive one is a very unfavourable step. What isn't in square brackets is a gas. Each gas is the one written molecule, though some would condense or form dimers, as those of Al and Ga do strongly. Plane-wave PAW DFT, with no zero-point terms. Learned potentials proposed the structures, r²SCAN+rVV10 converged them, and any other method is a single point on those. RPBE has no dispersion term, so can put a state that dispersion binds, as it does a large adsorbed molecule, far too high. This sort missed our check against the temperatures at which chlorosilanes and TiCl₄ begin to etch fluoride powders, which tests only an order. Over 17 cases, the energy of an atom's whole removal from one flat face in r²SCAN+rVV10 put 28 of 38 like pairs (74%) in the measured order, where the mark was 75% and chance gives 50%. Those cases rest on seven slabs, and no other ligand or sort of surface was tested. With two or more ligands on the atom, one search alone can miss a far lower form. "], "members": [{"member": "CH₃", "note": "[surface] + CH₄ → [Cu with 1 CH₃] + HI. With 1 CH₃, the Cu atom has moved 2.5 Å from its site. Its own record lists a doubt.", "r²SCAN+rVV10": 2.6, "HSE06-D3(BJ)": 3.88, "rev-vdW-DF2": 2.61, "RPBE": 2.59, "ωB97M-V": 3.65}, {"member": "NMe₂", "note": "[surface] + HNMe₂ → [Cu with 1 NMe₂] + HI. NMe₂ is dimethylamide. Its own record lists a doubt.", "r²SCAN+rVV10": 1.44, "HSE06-D3(BJ)": 2.22, "rev-vdW-DF2": 1.32, "RPBE": 1.77, "ωB97M-V": 1.99}], "agreement": {"margin": 0.03, "all methods but RPBE": {"on_each_member's_sign": {"agree": 2, "disagree": 0}, "on_each_pair's_order": {"agree": 1, "disagree": 0}}, "all methods": {"on_each_member's_sign": {"agree": 2, "disagree": 0}, "on_each_pair's_order": {"agree": 1, "disagree": 0}}, "HSE06-D3(BJ) against r²SCAN+rVV10": {"on_each_member's_sign": {"agree": 2, "disagree": 0}, "on_each_pair's_order": {"agree": 1, "disagree": 0}, "mean_difference": 1.03, "mean_absolute_difference_as_percent_of_the_mean_size": 51.0, "mean_absolute_difference_in_changes_between_members_as_percent_of_their_mean_size": 43.1}, "rev-vdW-DF2 against r²SCAN+rVV10": {"on_each_member's_sign": {"agree": 2, "disagree": 0}, "on_each_pair's_order": {"agree": 1, "disagree": 0}, "mean_difference": -0.055, "mean_absolute_difference_as_percent_of_the_mean_size": 3.2, "mean_absolute_difference_in_changes_between_members_as_percent_of_their_mean_size": 11.2}, "ωB97M-V against r²SCAN+rVV10": {"on_each_member's_sign": {"agree": 2, "disagree": 0}, "on_each_pair's_order": {"agree": 1, "disagree": 0}, "mean_difference": 0.8, "mean_absolute_difference_as_percent_of_the_mean_size": 39.6, "mean_absolute_difference_in_changes_between_members_as_percent_of_their_mean_size": 43.1}, "RPBE against r²SCAN+rVV10": {"on_each_member's_sign": {"agree": 2, "disagree": 0}, "on_each_pair's_order": {"agree": 1, "disagree": 0}, "mean_difference": 0.16, "mean_absolute_difference_as_percent_of_the_mean_size": 8.4, "mean_absolute_difference_in_changes_between_members_as_percent_of_their_mean_size": 29.3}}}, {"quantity": "the energy for the atom to leave with its ligands, in eV", "methods_and_checks": ["A model of a step in thermal atomic layer etching. Materials and reagents are varied systematically, so this pair needn't be a known or workable etch. Each value is the energy of its equation's right side less the left, so a large positive one is a very unfavourable step. What isn't in square brackets is a gas. Each gas is the one written molecule, though some would condense or form dimers, as those of Al and Ga do strongly. Plane-wave PAW DFT, with no zero-point terms. Learned potentials proposed the structures, r²SCAN+rVV10 converged them, and any other method is a single point on those. RPBE has no dispersion term, so can put a state that dispersion binds, as it does a large adsorbed molecule, far too high. This sort missed our check against the temperatures at which chlorosilanes and TiCl₄ begin to etch fluoride powders, which tests only an order. Over 17 cases, the energy of an atom's whole removal from one flat face in r²SCAN+rVV10 put 28 of 38 like pairs (74%) in the measured order, where the mark was 75% and chance gives 50%. Those cases rest on seven slabs, and no other ligand or sort of surface was tested. With two or more ligands on the atom, one search alone can miss a far lower form. "], "members": [{"member": "CH₃", "note": "[Cu with 1 CH₃] → [vacancy] + Cu(CH₃). With 1 CH₃, the Cu atom has moved 2.5 Å from its site. In r²SCAN+rVV10 the vacancy can heal by 1.1 eV. Its own record lists a doubt.", "r²SCAN+rVV10": 2.97, "HSE06-D3(BJ)": 2.53, "rev-vdW-DF2": 2.21, "RPBE": 0.88, "ωB97M-V": 2.29}, {"member": "NMe₂", "note": "[Cu with 1 NMe₂] → [vacancy] + Cu(NMe₂). In r²SCAN+rVV10 the vacancy can heal by 1.1 eV. Its own record lists a doubt.", "r²SCAN+rVV10": 4.15, "HSE06-D3(BJ)": 4.3, "rev-vdW-DF2": 3.53, "RPBE": 1.82, "ωB97M-V": 4.07}], "agreement": {"margin": 0.03, "all methods but RPBE": {"on_each_member's_sign": {"agree": 2, "disagree": 0}, "on_each_pair's_order": {"agree": 1, "disagree": 0}}, "all methods": {"on_each_member's_sign": {"agree": 2, "disagree": 0}, "on_each_pair's_order": {"agree": 1, "disagree": 0}}, "HSE06-D3(BJ) against r²SCAN+rVV10": {"on_each_member's_sign": {"agree": 2, "disagree": 0}, "on_each_pair's_order": {"agree": 1, "disagree": 0}, "mean_difference": -0.145, "mean_absolute_difference_as_percent_of_the_mean_size": 8.3, "mean_absolute_difference_in_changes_between_members_as_percent_of_their_mean_size": 50.0}, "rev-vdW-DF2 against r²SCAN+rVV10": {"on_each_member's_sign": {"agree": 2, "disagree": 0}, "on_each_pair's_order": {"agree": 1, "disagree": 0}, "mean_difference": -0.69, "mean_absolute_difference_as_percent_of_the_mean_size": 19.4, "mean_absolute_difference_in_changes_between_members_as_percent_of_their_mean_size": 11.9}, "ωB97M-V against r²SCAN+rVV10": {"on_each_member's_sign": {"agree": 2, "disagree": 0}, "on_each_pair's_order": {"agree": 1, "disagree": 0}, "mean_difference": -0.38, "mean_absolute_difference_as_percent_of_the_mean_size": 10.7, "mean_absolute_difference_in_changes_between_members_as_percent_of_their_mean_size": 50.8}, "RPBE against r²SCAN+rVV10": {"on_each_member's_sign": {"agree": 2, "disagree": 0}, "on_each_pair's_order": {"agree": 1, "disagree": 0}, "mean_difference": -2.21, "mean_absolute_difference_as_percent_of_the_mean_size": 62.1, "mean_absolute_difference_in_changes_between_members_as_percent_of_their_mean_size": 20.3}}}, {"quantity": "the energy of the whole removal from this site, in eV", "methods_and_checks": ["A model of a step in thermal atomic layer etching. Materials and reagents are varied systematically, so this pair needn't be a known or workable etch. Each value is the energy of its equation's right side less the left, so a large positive one is a very unfavourable step. What isn't in square brackets is a gas. Each gas is the one written molecule, though some would condense or form dimers, as those of Al and Ga do strongly. Plane-wave PAW DFT, with no zero-point terms. Learned potentials proposed the structures, r²SCAN+rVV10 converged them, and any other method is a single point on those. RPBE has no dispersion term, so can put a state that dispersion binds, as it does a large adsorbed molecule, far too high. This sort missed our check against the temperatures at which chlorosilanes and TiCl₄ begin to etch fluoride powders, which tests only an order. Over 17 cases, the energy of an atom's whole removal from one flat face in r²SCAN+rVV10 put 28 of 38 like pairs (74%) in the measured order, where the mark was 75% and chance gives 50%. Those cases rest on seven slabs, and no other ligand or sort of surface was tested. With two or more ligands on the atom, one search alone can miss a far lower form. "], "members": [{"member": "CH₃", "note": "[surface] + CH₄ → [vacancy] + Cu(CH₃) + HI. In r²SCAN+rVV10 the vacancy can heal by 1.1 eV. Its own record lists a doubt.", "r²SCAN+rVV10": 5.57, "HSE06-D3(BJ)": 6.41, "rev-vdW-DF2": 4.81, "RPBE": 3.48, "ωB97M-V": 5.94}, {"member": "NMe₂", "note": "[surface] + HNMe₂ → [vacancy] + Cu(NMe₂) + HI. In r²SCAN+rVV10 the vacancy can heal by 1.1 eV. Its own record lists a doubt.", "r²SCAN+rVV10": 5.59, "HSE06-D3(BJ)": 6.52, "rev-vdW-DF2": 4.85, "RPBE": 3.58, "ωB97M-V": 6.06}], "agreement": {"margin": 0.03, "all methods but RPBE": {"on_each_member's_sign": {"agree": 2, "disagree": 0}, "on_each_pair's_order": {"agree": 0, "disagree": 0, "too_close_to_tell": 1}}, "all methods": {"on_each_member's_sign": {"agree": 2, "disagree": 0}, "on_each_pair's_order": {"agree": 0, "disagree": 0, "too_close_to_tell": 1}}, "HSE06-D3(BJ) against r²SCAN+rVV10": {"on_each_member's_sign": {"agree": 2, "disagree": 0}, "on_each_pair's_order": {"agree": 0, "disagree": 0, "too_close_to_tell": 1}, "mean_difference": 0.885, "mean_absolute_difference_as_percent_of_the_mean_size": 15.9, "mean_absolute_difference_in_changes_between_members_as_percent_of_their_mean_size": null}, "rev-vdW-DF2 against r²SCAN+rVV10": {"on_each_member's_sign": {"agree": 2, "disagree": 0}, "on_each_pair's_order": {"agree": 0, "disagree": 0, "too_close_to_tell": 1}, "mean_difference": -0.75, "mean_absolute_difference_as_percent_of_the_mean_size": 13.4, "mean_absolute_difference_in_changes_between_members_as_percent_of_their_mean_size": null}, "ωB97M-V against r²SCAN+rVV10": {"on_each_member's_sign": {"agree": 2, "disagree": 0}, "on_each_pair's_order": {"agree": 0, "disagree": 0, "too_close_to_tell": 1}, "mean_difference": 0.42, "mean_absolute_difference_as_percent_of_the_mean_size": 7.5, "mean_absolute_difference_in_changes_between_members_as_percent_of_their_mean_size": null}, "RPBE against r²SCAN+rVV10": {"on_each_member's_sign": {"agree": 2, "disagree": 0}, "on_each_pair's_order": {"agree": 0, "disagree": 0, "too_close_to_tell": 1}, "mean_difference": -2.05, "mean_absolute_difference_as_percent_of_the_mean_size": 36.7, "mean_absolute_difference_in_changes_between_members_as_percent_of_their_mean_size": null}}}, {"quantity": "the energy of the whole removal from the bulk crystal, in eV", "methods_and_checks": ["A model of a step in thermal atomic layer etching. Materials and reagents are varied systematically, so this pair needn't be a known or workable etch. Each value is the energy of its equation's right side less the left, so a large positive one is a very unfavourable step. What isn't in square brackets is a gas. Each gas is the one written molecule, though some would condense or form dimers, as those of Al and Ga do strongly. Plane-wave PAW DFT, with no zero-point terms. Learned potentials proposed the structures, r²SCAN+rVV10 converged them, and any other method is a single point on those. RPBE has no dispersion term, so can put a state that dispersion binds, as it does a large adsorbed molecule, far too high. This sort missed our check against the temperatures at which chlorosilanes and TiCl₄ begin to etch fluoride powders, which tests only an order. Over 17 cases, the energy of an atom's whole removal from one flat face in r²SCAN+rVV10 put 28 of 38 like pairs (74%) in the measured order, where the mark was 75% and chance gives 50%. Those cases rest on seven slabs, and no other ligand or sort of surface was tested. With two or more ligands on the atom, one search alone can miss a far lower form. "], "members": [{"member": "CH₃", "note": "[Cu's share of the crystal] + CH₄ → Cu(CH₃) + HI. Its own record lists a doubt.", "r²SCAN+rVV10": 4.54, "HSE06-D3(BJ)": 4.8, "rev-vdW-DF2": 3.94, "RPBE": 3.12, "ωB97M-V": 4.46}, {"member": "NMe₂", "note": "[Cu's share of the crystal] + HNMe₂ → Cu(NMe₂) + HI. Its own record lists a doubt.", "r²SCAN+rVV10": 4.56, "HSE06-D3(BJ)": 4.92, "rev-vdW-DF2": 3.98, "RPBE": 3.23, "ωB97M-V": 4.58}], "agreement": {"margin": 0.03, "all methods but RPBE": {"on_each_member's_sign": {"agree": 2, "disagree": 0}, "on_each_pair's_order": {"agree": 0, "disagree": 0, "too_close_to_tell": 1}}, "all methods": {"on_each_member's_sign": {"agree": 2, "disagree": 0}, "on_each_pair's_order": {"agree": 0, "disagree": 0, "too_close_to_tell": 1}}, "HSE06-D3(BJ) against r²SCAN+rVV10": {"on_each_member's_sign": {"agree": 2, "disagree": 0}, "on_each_pair's_order": {"agree": 0, "disagree": 0, "too_close_to_tell": 1}, "mean_difference": 0.31, "mean_absolute_difference_as_percent_of_the_mean_size": 6.8, "mean_absolute_difference_in_changes_between_members_as_percent_of_their_mean_size": null}, "rev-vdW-DF2 against r²SCAN+rVV10": {"on_each_member's_sign": {"agree": 2, "disagree": 0}, "on_each_pair's_order": {"agree": 0, "disagree": 0, "too_close_to_tell": 1}, "mean_difference": -0.59, "mean_absolute_difference_as_percent_of_the_mean_size": 13.0, "mean_absolute_difference_in_changes_between_members_as_percent_of_their_mean_size": null}, "ωB97M-V against r²SCAN+rVV10": {"on_each_member's_sign": {"agree": 2, "disagree": 0}, "on_each_pair's_order": {"agree": 0, "disagree": 0, "too_close_to_tell": 1}, "mean_difference": -0.03, "mean_absolute_difference_as_percent_of_the_mean_size": 1.1, "mean_absolute_difference_in_changes_between_members_as_percent_of_their_mean_size": null}, "RPBE against r²SCAN+rVV10": {"on_each_member's_sign": {"agree": 2, "disagree": 0}, "on_each_pair's_order": {"agree": 0, "disagree": 0, "too_close_to_tell": 1}, "mean_difference": -1.37, "mean_absolute_difference_as_percent_of_the_mean_size": 30.2, "mean_absolute_difference_in_changes_between_members_as_percent_of_their_mean_size": null}}}]}